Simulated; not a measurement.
{"formula": "Zr6PdPt", "space_group": "I4/mmm", "property": "plasma frequency and Fermi velocity", "method": {"name": "r²SCAN", "program": "The DFT code and BoltzTraP2 26.3.1", "known_error": "In our tests on 28 metals, its plasma frequencies missed the measured ones by 13% in the median and were mostly too high, most of all in the magnets Fe and FeSn, at 1.7 and 2.6 times the measured."}, "notes": ["BoltzTraP2 interpolated the bands from 2208 irreducible k-points. The sums over the Fermi surface are at 300 K, without spin–orbit coupling. The plasma frequency is Drude's, unscreened. All electrons are taken to have one mean free path λ, which isn't calculated. Correlations that make electrons heavier are left out."], "structure": {"cell": {"a": 4.712, "c": 14.899}, "sites": [["Zr", "4e", 0, 0, 0.2502], ["Zr", "8g", 0, 0.5, 0.1122], ["Pd", "2a", 0, 0, 0], ["Pt", "2b", 0, 0, 0.5]], "relaxed_in": "r²SCAN", "starting_structure": "a calculated one from the Alexandria database"}, "values": {"plasma_frequency_eV": 3.49, "rms_fermi_velocity_1e5_m_per_s": 3.69, "resistivity_times_mean_free_path_1e-16_ohm_m2": 16.3, "lowest_plasma_frequency_eV": 3.05, "highest_plasma_frequency_eV": 3.7, "resistivity_times_mean_free_path_along_best_axis_1e-16_ohm_m2": 14.6, "resistivity_times_mean_free_path_along_worst_axis_1e-16_ohm_m2": 21.2}, "ground_state": {"method": "r²SCAN", "program": "dft", "energy_above_hull_meV_per_atom": 35, "magnetic_order": "none"}, "notes_on_the_results": {"notes": ["The plasma frequency is 3.70 eV in the ab plane and 3.05 along c, with a root mean square of 3.49. On their own k-mesh, these sums have 0.71 states per eV and atom at the Fermi level.", "The resistivity times λ is 14.6 × 10⁻¹⁶ Ω m² in the ab plane and 21.2 along c, with a harmonic mean of 16.3."]}, "run_times": {"this_property": ["r²SCAN single point with band energies, 2 runs (8 atoms, 288 k-points): 17 s (bands at 60 k-points) and 21 s (bands at 117 k-points) on 4 vCPUs (AMD EPYC).", "r²SCAN single point with band energies, 8 runs (8 atoms, 288 k-points): from 9 s (bands at 320 k-points) to 22 s (bands at 1,104 k-points) on 16 vCPUs (AMD EPYC), summing to 1.9 min.", "BoltzTraP2, band interpolation and Boltzmann transport, 5 runs (8 atoms, 7 bands): from 4 s (60 irreducible k-points) to 38 s (2,208 irreducible k-points) on 4 vCPUs (AMD EPYC), summing to 59 s.", "Together these used 37 vCPU-minutes."]}}